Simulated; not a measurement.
{"formula": "Ti3PtN", "space_group": "I4/mcm", "property": "Bader charges", "method": {"name": "r²SCAN, with Bader's analysis of the density", "program": "our DFT code", "known_error": "In our tests on over 100 crystals, our DFT code's and VASP's mean charges of an element differed by 0.01 e in the median, and by about 0.3 e at most, in perchlorates, where our DFT code's match a calculation with all the electrons."}, "notes": ["A Bader charge is not an oxidation state: in a salt it's usually smaller, and in an alloy it also counts how the atoms share the space.", "Our own script averages the atoms' charges, and gives any maximum of the density on a bond between two like atoms of a non-metal or metalloid to those atoms.", "Electrons between the atoms, as in an electride, count as an atom's unless the density has a maximum there.", "The values leave out spin–orbit coupling."], "structure": {"cell": {"a": 5.736, "c": 8.271}, "sites": [["Ti", "4a", 0, 0, 0.25], ["Ti", "8h", 0.2086, 0.7086, 0], ["Pt", "4b", 0, 0.5, 0.25], ["N", "4c", 0, 0, 0]], "relaxed_in": "r²SCAN", "starting_structure": "a calculated one from the Open Quantum Materials Database"}, "values": {"mean_charges_e": {"Ti": 1.53, "Pt": -2.62, "N": -1.96}, "mean_basin_volumes_Å3": {"Ti": 9.6, "Pt": 28.2, "N": 11.1}}, "ground_state": {"method": "r²SCAN", "program": "our DFT code", "energy_above_hull_meV_per_atom": 0, "magnetic_order": "none"}, "run_times": {"this_property": ["Our DFT code, r²SCAN single point with Bader charges (10 atoms, 9×9×9 k-mesh): 32 s on 4 vCPUs (Intel Xeon)."]}}